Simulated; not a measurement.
{"formula": "Ba2Pt6AlSi", "space_group": "R-3m", "property": "optical response and colour of a metal", "method": {"name": "r²SCAN", "program": "dft", "known_error": "In our tests on 21 metals, its reflectance near 633 nm missed the measured one by 4 percentage points in the median, but by 19 to 28 in copper, TiN and AuAl₂, and in an earlier test by 38 in VN."}, "notes": ["The spectrum is that of independent particles, without local fields or spin–orbit coupling. The free electrons' damping isn't calculated, but taken as 0.1 eV. The transitions between bands are smeared by 0.1 eV, and their lifetimes, which would smooth peaks and dips, are left out.", "A reflectance is a flat surface's at normal incidence, and the colour is that of its mirror reflection in daylight. They and ε are means over polarisations. The film is free-standing and has that mean ε, and the sunlight is AM1.5G. The sphere is far smaller than the wavelength, and a value for a range is a mean over photon energy. The dip is the lowest clear local minimum from 390 to 750 nm, and its place is only rough.", "The lowest plasmon is taken as the first energy at which ε₁ rises through zero with an ε₂ under 2, or under 5 if that zero is sharp. The strongest peak of energy loss can lie far higher. Over 8 eV ε₁ often grazes zero, so the plasmon can be many eV wide, and another zero could have counted. Its energy hasn't been tested against measurement."], "structure": {"cell": {"a": 6.649, "c": 16.738}, "sites": [["Ba", "6c", 0, 0, 0.2926], ["Pt", "18h", 0.1354, 0.8646, 0.1202], ["Al", "3a", 0, 0, 0], ["Si", "3b", 0, 0, 0.5]], "relaxed_in": "r²SCAN", "starting_structure": "a calculated one from the Alexandria database"}, "values": {"unscreened_plasma_energy_of_free_electrons_eV": 3.17, "least_unscreened_plasma_energy_over_polarisations_eV": 1.59, "polarisation_of_plasmon_and_onset": "across c", "lowest_plasmon_eV": 19.77, "interband_onset_eV": null, "reflectance_percent": {"450 nm": 53, "550 nm": 51, "633 nm": 50, "650 nm": 51}, "permittivity_at_633_nm": {"ε1": 2.6, "ε2": 17}, "dip_in_reflectance": {"wavelength_nm": 610, "reflectance_percent": 50}, "interband_ε2": {"0.5 eV": 57, "0.75 eV": 39, "1 eV": 22, "1.25 eV": 17, "1.5 eV": 18, "2 eV": 17, "3 eV": 12, "5 eV": 5.4}, "colour_CIELAB": {"L*": 76, "a*": 1, "b*": -2, "C*": 2}, "sunlight_absorbed_by_an_opaque_piece_percent": 46, "daylight_through_a_10_nm_film_percent": 26, "width_of_hyperbolic_range_eV": 0.0, "absorption_of_a_small_sphere_in_water_um2_per_um3": {"400 to 700 nm": 15, "700 to 1350 nm": 5.4}, "mean_interband_ε2_from_800_to_2500_nm": 28}, "ground_state": {"method": "r²SCAN", "program": "dft", "energy_above_hull_meV_per_atom": 61, "magnetic_order": "none"}, "notes_on_the_results": {"notes": ["The free electrons' plasma energy is 3.17 eV (3.7 across c and 1.6 along c). The plasmon is given for light polarised across c, where the crystal conducts best. That polarisation's ε₁ first rises through zero at 1.67 eV, but with an ε₂ of 18 that is too damped to count as a plasmon. The lowest zero that is sharp, or has little loss, is the plasmon at 19.77 eV.", "For light polarised across c, the ε₂ of the transitions between bands is already over 1 at 0.3 eV, the lowest energy that is looked at, so no onset is given. A clear window, in which it stays under 1 just above the plasmon, is looked for only where the plasmon lies under 5 eV.", "At 633 nm, by axis, ε is −0.86 + 18i across c and 9.5 + 15i along c. Depending on the polarisation, it reflects 53% across c and 44% along c, a contrast of 10 points by the unrounded values.", "The absorption of a small sphere of it in water has no strong, clear peak between 0.5 and 5 eV, but rises to 72 μm² per μm³ by 5 eV. The sphere's plasmon needs ε₁ near −3.5 and a small ε₂.", "From 1.78 eV to 3.90 eV, ε₁ is negative for one polarisation and positive for another, and that is the widest of several such stretches. But to count as hyperbolic it has to be larger in size than ε₂ in both, and no such range is 0.05 eV wide. Within that stretch it comes nearest at 2.79 eV, where ε is −6.1 + 13i across c and 7.0 + 16i along c."]}, "run_times": {"this_property": ["r²SCAN single point with independent-particle optics (10 atoms, 7×7×7 k-mesh, 170 bands, k·p interpolation between the k-points): 1.8 min on 4 vCPUs (AMD EPYC)."]}}